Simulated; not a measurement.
{"formula": "Ti", "space_group": "P6_3/mmc", "property": "sound speeds, the Debye temperature, and rough estimates of the thermal conductivity", "method": {"name": "Christoffel's equation for sound, starting from the crystal as relaxed in PBEsol", "program": "dft", "run_in": "PBEsol", "by_quantity": ["Debye temperature, longitudinal speed of sound, transverse speed of sound: PBEsol, from the elastic constants"], "in_general": "The elastic constants, from strained cells in the ground state's own method, give the speeds and the Debye temperature. Cahill's model gives the conductivity of a glass, and Slack's formula a rough one for the crystal, with no scattering calculated and the anharmonicity guessed from Poisson's ratio. In our test on 51 measured crystals, with r²SCAN's elastic constants, Slack's was typically off by a factor of 2.6, either way. The ground state's own program gives the stresses. Our own scripts fit the elastic constants to them, and apply the published formulas."}, "structure": {"cell": {"a": 2.901, "c": 4.589}, "sites": [["Ti", "2c", "1/3", "2/3", 0.25]], "relaxed_in": "PBEsol", "starting_structure": "a measured one from the Crystallography Open Database"}, "values": {"longitudinal_sound_speed_of_a_polycrystal_in_km/s": 6.19, "shear_sound_speed_of_a_polycrystal_in_km/s": 3.15, "Debye_mean_of_the_sound_speeds_in_km/s": 3.53, "highest_sound_speed_in_any_direction_in_km/s": 6.46, "lowest_sound_speed_in_any_direction_in_km/s": 2.99, "acoustic_impedance_of_a_polycrystal_in_MRayl": 29.4, "Debye_temperature_from_the_elastic_constants_in_K": 411, "least_lattice_thermal_conductivity_at_300_K_by_Cahill's_model_in_W/(m_K)": 0.92, "lattice_thermal_conductivity_at_300_K_by_Slack's_formula_in_W/(m_K)": null}, "notes_on_the_results": {"notes": ["Sound, from the elastic constants by the DFT code's PBEsol: in a polycrystal 6.19 km/s lengthwise and 3.15 in shear, from a bulk modulus of 119 GPa, a shear modulus of 47.1 GPa and a density of 4.75 g/cm³. Its acoustic impedance is 29.4 MRayl.", "The three waves' speeds in km/s are 6.22, 3.17 and 2.99 along a; 6.46, 2.99 and 2.99 along c. Over all directions they range from 2.99 to 6.46.", "Debye temperature: 411 K, from a mean speed of 3.53 km/s, which is over the single crystal's directions and weights the slowest waves most.", "Cahill's model gives 0.92 W/(m K) at 300 K for the conductivity that its lattice would have as a glass, which is roughly the least that it could have.", "In PBEsol it is a metal, whose electrons carry and scatter heat, so Slack's estimate is left out."]}, "run_times": {"this_calculation": ["PBEsol relaxation in a fixed cell for the elastic constants, 2 runs (2 atoms, 14,112 k-points, 1 step): 4 to 12 s each on 4 vCPUs.", "PBEsol relaxation in a fixed cell for the elastic constants, 2 runs (2 atoms, 14,112 k-points): 9 s (2 steps) and 21 s (3 steps) on 16 vCPUs (AMD EPYC).", "Together these used 9.1 vCPU-minutes."]}}